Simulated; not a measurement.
{"formula": "AcAmZr2O7", "space_group": "Imma", "property": "magnetic ground state among collinear orders", "method": {"name": "r²SCAN", "program": "dft", "known_error": "On compounds of Ce, Yb and the actinides in our tests, it told rightly whether a magnet has a net moment or is an antiferromagnet in 29 of 41, and gave moments to 30 of 43 that have no magnetic order."}, "notes": ["The moments are spins alone, and a site's is that within a sphere whose radius is about 0.4 of its atom's shortest bond.", "A label such as O1 counts that element's sites, in the structure's order.", "The values with spin–orbit coupling rest on a further run, with no atom moved and the spins started along c. All the others leave it out.", "Nearly all the compounds of Am from which the hull is built are copies of like elements' compounds, so a missing competing phase is likelier than usual.", "A partly filled 5f shell has several states in r²SCAN, and a calculation can end in one that is up to 0.1 eV per atom above the lowest, with another gap and another ranking of the magnetic orders. In our tests against measurement, r²SCAN bound trivalent americium too weakly, by about 0.8 eV for each Am atom, and tetravalent by 0.4. So it can make americium divalent where it really isn't.", "The moments on americium are the spins alone, without the orbital moment. In trivalent americium, the usual kind, the orbital moment cancels the spin, so americium may really have no moment.", "r²SCAN puts the filled 5f levels of americium too high and the empty ones too low, so the real gap may be much wider than r²SCAN's, as it was by 1.5 to 2 eV in our tests of three dioxides.", "With spin–orbit coupling a gap in r²SCAN is usually too narrow, so it needn't be nearer the real one than the gap without."], "caution": "Some of these results are doubtful; see the notes after them.", "structure": {"cell": {"a": 7.666, "b": 7.653, "c": 10.857}, "sites": [["Ac", "4c", 0.25, 0.25, 0.25], ["Am", "4a", 0, 0, 0], ["Zr", "4b", 0, 0, 0.5], ["Zr", "4d", 0.25, 0.25, 0.75], ["O", "4e", 0, 0.25, 0.1114], ["O", "4e", 0, 0.25, 0.4202], ["O", "4e", 0, 0.25, 0.8316], ["O", "16j", 0.2071, 0.0448, 0.6239]], "relaxed_in": "r²SCAN", "starting_structure": "a guess, made by putting other elements into another crystal's structure, with its cell estimated from like compounds, by learned potentials and a fit to DFT's volumes"}, "values": {"magnetic_order": "ferromagnetic", "kind_of_order_is_decided_in_this_method": false, "net_moment_μB_per_formula_unit": 6.0, "magnetisation_T": 0.44, "site_moments_μB": {"Am": 5.37, "O1": -0.04}, "with_spin_orbit": {"sizes_of_spin_moments_μB": {"Am": 5.2}, "net_spin_moment_μB_per_formula_unit": 5.85}, "without_it_on_the_same_k_points": {"sizes_of_spin_moments_μB": {"Am": 5.37}, "net_spin_moment_μB_per_formula_unit": 6.0}, "list_of_orders": [{"order": "parallel spins", "energy_meV_per_magnetic_atom": 0}, {"order": "spins opposed in none of the Am–Am pairs at 3.83 Å and half at 6.65 Å", "energy_meV_per_magnetic_atom": 0.2}, {"order": "spins opposed in none of the Am–Am pairs at 3.83 Å and all at 6.65 Å", "energy_meV_per_magnetic_atom": 0.3}, {"order": "spins opposed in half of the Am–Am pairs at 3.83 Å and 3/4 at 6.65 Å", "energy_meV_per_magnetic_atom": 5.7}, {"order": "spins opposed in all of the Am–Am pairs at 3.83 Å and all at 6.65 Å", "energy_meV_per_magnetic_atom": 10.4}]}, "ground_state": {"method": "r²SCAN", "program": "dft", "energy_above_hull_meV_per_atom": 4}, "notes_on_the_results": {"notes": ["By their coarse meshes of k-points, the list's energies can be several meV off.", "The magnetic order is undecided, since the lowest states are too close to rank with confidence. One of them has opposed spins and no net moment, and the values are for another.", "This is the lowest state found from eight collinear starts. The list's distances and energies, per Am, are from rougher runs with fewer k-points, on the structure relaxed from parallel spins. With the full k-points, and relaxed only where that promised a gain, the best other state lies 0.2 meV per Am higher. The list leaves out further states, from +5.8 up."]}}